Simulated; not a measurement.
{"material": "amorphous Hf₅₅Al₄₅ oxide", "family": "optical oxide films and glasses", "design": {"base": "Hf", "second": "Al", "second_percent": 45, "third": null, "third_percent": 0, "fourth": null, "fourth_percent": 0}, "nominal_atomic_percent": {"Al": 16.22, "Hf": 19.82, "O": 63.96}, "method": "One cell of this glass, which learned potentials quenched from the melt and DFT then relaxed. One cell's values scatter about the glass's. Springs kept the hot anions from pairing. So fast a quench leaves more disorder than a real glass has, and the composition may really crystallise or unmix. VASP then calculated the cells in r²SCAN+rVV10 at one k-point, without spin. A cell counts as relaxed if no force is over 0.15 eV/Å. A learned potential proposes how the ions follow a strain or a field, and directions in which it slides are pinned. That can leave one cell's modulus a fifth too high. The moduli are Voigt's averages, an upper bound. Neighbours are counted within 1.32 times the cation's usual distance to its three nearest anions, and their means are over the cations. The mean bond length averages each kind of bond's median. The formation energy is from the elements' crystals and molecules, whose runs had their own cutoff and k-meshes, with no correction. The electrons' responses are plain r²SCAN's. The spectrum is of independent electrons on a finer mesh, with the empty bands raised by HSE06's shift. Tauc's line is fitted where α is 30,000 to 200,000 per cm, and no gap is given where it ends well below the cells' lowest transitions. The index is at 633 nm, from ε∞ in a finite field, with that spectrum's dispersion.", "check_against_measurements": {"summary": "Against measurements on dense films and bulk glasses of oxides and oxynitrides, this method's mean error, and its root-mean-square error in a change, were: density 1% low and 5% (45 cases); Young's modulus 18% low and 21% (29 cases); index 1% high and 3% (34 cases); dielectric constant κ 3% low and 37% (76 cases); Tauc gap 13% low and 23% (31 cases, and 1 with no value). Over amorphous materials of all sorts, they were 1% high and 2% for 50 bond lengths, and 1% high and 13% for 53 coordination numbers. No formation energy or thermal conductivity was compared.", "properties": {"density": {"bar": "met", "least_change_taken_as_resolved": "12%"}, "Young's modulus": {"bar": "missed, with an error in a change of 21% (23% among films), against a bar of 11% and 64% for predicting no change", "least_change_taken_as_resolved": "26%"}, "refractive index": {"bar": "missed, with an error in a change of 4.1% among films, against a bar of 3.5% and 19% for predicting no change", "least_change_taken_as_resolved": "7%"}, "dielectric constant κ": {"bar": "missed, with an error in a change of 37% (45% among films), against a bar of 15% and 90% for predicting no change", "least_change_taken_as_resolved": "57%"}, "Tauc gap": {"bar": "missed, with an error in a change of 23%, against a bar of 9% and 39% for predicting no change", "least_change_taken_as_resolved": "26%"}, "mean bond length": {"bar": "missed, with an error in a change of 2.7% among films, against a bar of 2% and 22% for predicting no change", "least_change_taken_as_resolved": "4%"}, "mean coordination number": {"bar": "missed, with an error in a change of 13% (15% among films), against a bar of 10% and 69% for predicting no change", "least_change_taken_as_resolved": "17%"}}}, "atoms_in_the_cell": {"Al": 16, "Hf": 20, "O": 64}, "density_g_per_cm3": 7.331, "youngs_modulus_gpa": 151.741, "mean_coordination": 5.583, "mean_bond_length_angstrom": 1.999, "formation_energy_ev_per_atom": -3.528, "static_dielectric_constant": 15.758, "refractive_index": 1.958, "tauc_gap_ev": 5.81, "bulk_modulus_gpa": 160.406, "shear_modulus_gpa": 56.521, "electronic_dielectric_constant": 3.742, "hse06_gap_between_levels_at_gamma_ev": 5.696, "failures": [], "structure_from_the_learned_potential": {"cubic_cell_side_angstrom": 10.453, "positions_angstrom": {"Al": [[5.423, 5.943, 7.554], [8.825, 5.858, 7.01], [7.483, 2.91, 7.046], [6.168, 1.794, 9.828], [1.808, 9.381, 0.691], [5.457, 0.955, 3.534], [3.508, 1.367, 1.224], [10.093, 6.467, 9.852], [7.092, 7.484, 5.17], [4.143, 8.552, 2.275], [2.618, 8.754, 8.483], [1.456, 5.857, 6.941], [0.161, 3.304, 6.653], [10.284, 7.884, 5.593], [6.763, 4.496, 4.472], [7.105, 9.5, 3.297]], "Hf": [[7.137, 4.592, 9.817], [0.128, 1.231, 9.119], [5.144, 0.327, 7.017], [4.202, 3.216, 5.569], [1.158, 2.461, 3.421], [3.13, 5.611, 3.476], [5.658, 8.81, 9.629], [9.652, 4.995, 3.99], [1.662, 0.184, 6.247], [5.19, 3.823, 1.601], [3.512, 7.766, 5.702], [7.653, 6.941, 1.548], [3.435, 3.084, 8.593], [0.575, 7.086, 2.105], [1.133, 3.702, 0.334], [10.385, 9.859, 3.607], [8.819, 9.726, 0.192], [8.225, 9.876, 6.847], [3.521, 6.279, 0.04], [8.472, 2.222, 2.107]], "O": [[1.163, 9.045, 2.294], [5.141, 4.723, 10.024], [2.611, 4.655, 9.603], [9.965, 9.819, 5.673], [1.55, 4.142, 7.265], [8.591, 7.691, 6.466], [6.43, 9.325, 7.709], [7.35, 1.183, 6.685], [2.797, 3.505, 4.169], [0.11, 3.398, 4.879], [4.368, 4.474, 7.247], [4.796, 6.996, 8.868], [5.147, 1.84, 8.26], [4.968, 7.789, 0.883], [6.566, 5.339, 1.485], [7.851, 5.777, 5.069], [4.095, 9.748, 8.684], [2.725, 5.905, 5.463], [8.595, 9.424, 2.263], [4.445, 2.314, 0.058], [10.272, 3.508, 2.127], [8.959, 3.956, 6.889], [3.448, 4.773, 1.59], [6.874, 2.879, 0.783], [2.717, 7.106, 1.879], [5.307, 9.734, 3.011], [5.524, 7.007, 6.083], [6.947, 7.624, 3.316], [1.584, 0.654, 4.232], [6.33, 3.581, 5.876], [9.994, 7.841, 3.865], [10.181, 3.175, 9.586], [9.096, 10.176, 8.638], [6.521, 0.126, 10.264], [1.532, 8.552, 5.463], [1.122, 5.535, 3.315], [2.486, 7.263, 7.519], [7.148, 5.582, 7.947], [0.505, 10.333, 0.117], [3.094, 1.93, 6.754], [9.22, 6.06, 2.35], [5.027, 1.378, 5.161], [3.607, 9.748, 6.16], [2.021, 2.238, 1.592], [2.34, 8.066, 10.066], [7.162, 9.325, 5.083], [8.577, 5.761, 10.321], [9.849, 1.25, 3.197], [3.34, 10.062, 1.284], [5.134, 4.554, 3.748], [0.837, 5.743, 0.488], [4.009, 7.533, 3.797], [0.266, 1.603, 7.064], [7.163, 0.977, 3.147], [10.287, 6.272, 8.146], [9.983, 7.925, 0.427], [7.99, 3.753, 3.479], [1.415, 9.954, 8.087], [10.42, 6.044, 5.78], [8.97, 1.274, 0.425], [4.576, 2.017, 2.508], [1.986, 2.037, 9.489], [7.306, 2.867, 8.806], [7.458, 8.173, 10.369]]}}, "structure_relaxed_by_dft": {"cubic_cell_side_angstrom": 10.441, "positions_angstrom": {"Al": [[5.419, 5.93, 7.551], [8.809, 5.843, 7.0], [7.471, 2.9, 7.032], [6.158, 1.798, 9.809], [1.8, 9.37, 0.691], [5.456, 0.95, 3.527], [3.507, 1.36, 1.216], [10.086, 6.461, 9.838], [7.074, 7.474, 5.178], [4.139, 8.529, 2.272], [2.626, 8.746, 8.471], [1.461, 5.845, 6.934], [0.159, 3.297, 6.639], [10.272, 7.875, 5.595], [6.749, 4.494, 4.467], [7.096, 9.476, 3.302]], "Hf": [[7.139, 4.579, 9.816], [0.117, 1.244, 9.119], [5.165, 0.319, 7.01], [4.194, 3.213, 5.554], [1.154, 2.456, 3.412], [3.118, 5.602, 3.466], [5.66, 8.802, 9.622], [9.64, 4.995, 3.982], [1.682, 0.206, 6.257], [5.172, 3.813, 1.588], [3.497, 7.758, 5.694], [7.623, 6.944, 1.538], [3.429, 3.099, 8.578], [0.56, 7.085, 2.102], [1.143, 3.707, 0.341], [10.386, 9.852, 3.622], [8.822, 9.719, 0.196], [8.23, 9.856, 6.853], [3.515, 6.279, 0.028], [8.465, 2.228, 2.104]], "O": [[1.159, 9.041, 2.295], [5.133, 4.694, 9.984], [2.601, 4.667, 9.584], [9.954, 9.807, 5.677], [1.554, 4.128, 7.251], [8.582, 7.679, 6.465], [6.439, 9.297, 7.712], [7.339, 1.171, 6.678], [2.788, 3.502, 4.149], [0.106, 3.391, 4.87], [4.358, 4.477, 7.231], [4.792, 6.987, 8.86], [5.138, 1.844, 8.24], [4.991, 7.767, 0.895], [6.541, 5.331, 1.46], [7.841, 5.767, 5.077], [4.099, 9.742, 8.679], [2.718, 5.893, 5.456], [8.574, 9.387, 2.257], [4.439, 2.315, 0.054], [10.258, 3.514, 2.134], [8.946, 3.948, 6.874], [3.433, 4.771, 1.575], [6.867, 2.874, 0.776], [2.72, 7.112, 1.875], [5.3, 9.715, 3.005], [5.515, 6.996, 6.088], [6.93, 7.601, 3.332], [1.58, 0.659, 4.247], [6.318, 3.572, 5.869], [9.981, 7.831, 3.866], [10.164, 3.2, 9.586], [9.095, 10.164, 8.634], [6.506, 0.131, 10.251], [1.531, 8.547, 5.454], [1.114, 5.535, 3.31], [2.483, 7.25, 7.517], [7.144, 5.57, 7.939], [0.503, 10.335, 0.128], [3.076, 1.929, 6.738], [9.19, 6.066, 2.351], [5.017, 1.372, 5.151], [3.616, 9.733, 6.164], [2.03, 2.239, 1.591], [2.348, 8.063, 10.055], [7.14, 9.315, 5.091], [8.567, 5.774, 10.321], [9.847, 1.241, 3.169], [3.337, 10.043, 1.282], [5.121, 4.541, 3.746], [0.832, 5.738, 0.492], [4.009, 7.518, 3.797], [0.254, 1.603, 7.064], [7.164, 0.967, 3.135], [10.271, 6.254, 8.134], [10.002, 7.927, 0.412], [7.969, 3.755, 3.465], [1.417, 9.942, 8.084], [10.412, 6.036, 5.769], [8.964, 1.285, 0.414], [4.578, 2.01, 2.499], [1.978, 2.053, 9.483], [7.3, 2.856, 8.79], [7.469, 8.168, 10.336]]}}, "run_times": ["melt and quench on the learned potential PET-MAD-S 1.6, 4 runs (97 to 100 atoms): 4,028 to 4,944 s each on 4 vCPUs (AMD EPYC, Intel Xeon).", "r²SCAN+rVV10 relaxation in VASP, 6 runs (97 to 100 atoms): 232 to 399 s each on 16 vCPUs (AMD EPYC, Intel Xeon).", "r²SCAN response to a field in VASP, 4 runs (97 to 100 atoms): 766 to 1,595 s each on 16 vCPUs (AMD EPYC, Intel Xeon).", "r²SCAN+rVV10 force constants in VASP, 4 runs (97 to 100 atoms): 550 to 874 s each on 16 vCPUs (AMD EPYC, Intel Xeon).", "r²SCAN+rVV10 elastic constants in VASP, 6 runs (97 to 100 atoms): 650 to 1,843 s each on 16 vCPUs (AMD EPYC, Intel Xeon).", "HSE06 levels in VASP, 4 runs (97 to 100 atoms): 132 to 432 s each on 16 vCPUs (AMD EPYC, Intel Xeon).", "r²SCAN optical spectrum in VASP, 4 runs (97 to 100 atoms): 400 to 809 s each on 16 vCPUs (AMD EPYC, Intel Xeon).", "melt and quench on the learned potential PET-MAD-S 1.6 (with VASP's single points, to correct its pressure), 2 runs (97 to 100 atoms): 3,298 to 6,639 s each on 4 vCPUs (AMD EPYC, Intel Xeon)."]}